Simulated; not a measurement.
{"formula": "Sr2InIrO6", "space_group": "C2/m", "property": "electronic permittivity and Born charges", "method": {"name": "HSE06 perturbation theory, with the ions held, on the structure from r²SCAN, in its magnetic order and averaged over that order's domains", "program": "dft", "known_error": "In our tests of HSE06 on 15 magnetic insulators, beside four in which it gave no value or didn't finish, the electronic permittivity was typically 6% from the measured one, and no crystal's mean error was much over 10%, except in two compounds of Eu, whose values were 20 and 51% too high, but no tested crystal had a moment on a 4d or 5d metal."}, "notes": ["The indices and the reflectance, at normal incidence, hold well below the gap and above the vibrations, and the polarisability is by Clausius and Mossotti's relation. A single permittivity is a mean over directions, and the single index and the reflectance follow from the mean electronic permittivity. The principal indices are listed lowest first, and the birefringence is their spread.", "Tensors have x along a and y in the plane of a and b, and a Born tensor is that of the atom at its site's listed position, with a row for each direction of the field. An element's sites are numbered in the structure's order.", "The structure's stability wasn't tested in HSE06.", "The values leave out spin–orbit coupling.", "The remaining notes are on the crystal's structure and ground state.", "The magnetic orders were compared without spin–orbit coupling, which is strong on Ir, and can change which is lowest.", "r²SCAN can choose the wrong magnetic order, or give one to a crystal that really has none."], "caution": "Some of these results are doubtful; see the notes after them.", "values": {"electronic_permittivity": 5.14, "refractive_index": 2.27, "principal_refractive_indices": [2.24, 2.277, 2.283], "birefringence": 0.042, "reflectance_below_the_gap": 0.15, "electronic_polarisability_Å3_per_formula_unit": 18.2, "electronic_permittivity_tensor": [[5.05, 0, -0.07], [0, 5.21, 0], [-0.07, 0, 5.15]], "born_charges_e": [{"site": "Sr", "mean": 2.52, "tensor": [[2.5, 0, -0.01], [0, 2.53, 0], [-0.2, 0, 2.54]]}, {"site": "In", "mean": 4.56, "tensor": [[4.48, 0, -0.71], [0, 4.54, 0], [0.5, 0, 4.66]]}, {"site": "Ir", "mean": 5.39, "tensor": [[5.4, 0, 0.11], [0, 5.6, 0], [-0.85, 0, 5.18]]}, {"site": "O1", "mean": -2.42, "tensor": [[-2.73, 0, -1.18], [0, -1.52, 0], [-1.13, 0, -3.0]]}, {"site": "O2", "mean": -2.54, "tensor": [[-2.35, 0.86, 0.75], [1.02, -3.04, -0.89], [0.75, -0.84, -2.23]]}]}, "structure": {"cell": {"a": 9.835, "b": 5.653, "c": 5.772, "beta": 125.06}, "sites": [["Sr", "4i", 0.2481, 0, 0.7414], ["In", "2a", 0, 0, 0], ["Ir", "2d", 0, 0.5, 0.5], ["O", "4i", 0.2595, 0, 0.1804], ["O", "8j", 0.044, 0.2583, 0.3083]], "relaxed_in": "r²SCAN", "starting_structure": "a calculated one, made by putting other elements into a structure from the Materials Project or the Crystallography Open Database and relaxing it with the learned potential PET-OMat"}, "ground_state": {"method": "r²SCAN", "program": "dft", "energy_above_hull_meV_per_atom": 11, "magnetic_order": "antiferromagnetic"}, "notes_on_the_results": {"notes": ["Where the gap without exact exchange is narrow or closed, as it is here, HSE06's electronic permittivity can be far off.", "The remaining notes are on the crystal's structure and ground state.", "In its magnetic order, a distortion strains the crystal by up to 0.6% and shifts atoms by up to 0.04 Å, which is averaged out in the structure that is given.", "The ground state's band edges weren't searched for again with spin–orbit coupling, so its gap with that may be too wide.", "Without a U, the gap in r²SCAN of a compound with moments on an open d shell can be several times too narrow.", "By the formula's charges, its Ir has four 5d electrons, and in an octahedron spin–orbit coupling usually leaves such an ion with no moment (J = 0). So the real crystal may well have no moments on Ir, and no order of them. In our tests K₂OsBr₆ and Ba₂YIrO₆ kept their moments even with the coupling, though both are really non-magnetic (Warzanowski et al., doi:10.1103/PhysRevB.108.125120, 2023; and Hammerath et al., arXiv:1707.06027, 2017)."]}, "run_times": {"this_property": ["HSE06 single point (40 atoms, 16 k-points, spin-polarised): 2.7 min on 16 vCPUs (Intel Xeon).", "HSE06 DFPT permittivity and Born charges with their ground state (40 atoms, 16 k-points, further k-points of its own for the field's response, spin-polarised): 39 min on 32 vCPUs (Intel Xeon).", "Together these used 21 vCPU-hours."]}}